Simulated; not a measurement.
{"material": "amorphous Al₅₄Hf₂₆Si₁₂La₈ oxide", "nominal_atomic_percent": {"Al": 20.07, "Hf": 9.67, "La": 2.97, "O": 62.83, "Si": 4.46}, "how_its_cells_were_made": "The learned potential PET-MAD-S 1.6 cooled 6 melts of about 100 atoms (starting temperature 3800 to 4500 K) at 85 to 98 K/ps, with its pressure corrected to DFT's, to 45% of their starting temperature, and then to 300 K in a few ps. VASP, in r²SCAN+rVV10 without spin, then relaxed each glass's atoms and volume at 0 K. Springs kept the hot anions from pairing. So fast a quench leaves more disorder than a real glass has, and the composition may really crystallise or unmix.", "cell": "Number 6 of 6. One cell's values scatter about the glass's.", "atoms_in_the_cell": {"Al": 19, "Hf": 9, "La": 3, "O": 61, "Si": 5}, "structure": {"method": "A learned potential's quench, last relaxed in r²SCAN+rVV10 by our DFT code.", "cubic_cell_side_angstrom": 10.565, "positions_angstrom": {"Al": [[4.4, 7.08, 9.97], [9.52, 8.56, 4.49], [1.06, 3.37, 5.09], [6.52, 8.28, 4.61], [3.92, 4.33, 0.7], [8.84, 9.94, 0.98], [2.03, 5.86, 4.77], [5.45, 8.5, 7.52], [6.37, 4.19, 1.85], [0.46, 6.35, 9.57], [8.99, 10.09, 7.46], [0.53, 6.67, 2.17], [8.26, 1.97, 5.91], [1.89, 8.98, 4.61], [7.72, 0.42, 3.66], [6.17, 0.93, 7.87], [7.19, 8.83, 9.98], [3.97, 3.72, 3.48], [4.26, 5.98, 6.41]], "Hf": [[9.21, 3.45, 1.87], [8.12, 6.78, 2.37], [2.09, 8.19, 7.48], [4.2, 7.34, 3.07], [9.07, 4.78, 4.64], [0.2, 1.02, 3.51], [5.39, 3.83, 8.68], [4.27, 0.23, 3.08], [5.92, 1.36, 0.79]], "La": [[2.77, 1.19, 6.97], [8.67, 6.95, 7.31], [2.4, 9.18, 0.58]], "O": [[5.52, 2.32, 6.94], [2.86, 9.06, 3.1], [9.22, 6.18, 9.58], [7.3, 4.51, 8.91], [6.88, 1.72, 4.78], [10.38, 10.02, 0.07], [9.31, 3.78, 10.52], [2.37, 9.74, 6.11], [3.36, 3.33, 8.37], [4.53, 2.27, 2.6], [2.1, 0.85, 2.17], [9.85, 5.39, 2.31], [4.05, 7.62, 7.04], [2.03, 6.53, 3.04], [6.26, 0.3, 2.64], [9.86, 7.84, 2.77], [0.37, 9.65, 4.07], [0.4, 7.35, 8.12], [5.93, 1.78, 9.33], [5.11, 3.74, 4.79], [5.0, 9.0, 4.12], [2.42, 4.08, 4.19], [6.34, 7.09, 3.26], [7.36, 10.49, 0.07], [7.63, 4.66, 3.16], [1.43, 1.62, 4.92], [9.0, 0.39, 2.37], [9.16, 0.93, 4.83], [3.91, 6.22, 4.72], [8.69, 6.79, 4.73], [10.14, 0.63, 8.19], [1.27, 4.89, 9.07], [1.5, 1.39, 10.11], [2.61, 5.42, 6.81], [0.4, 5.1, 5.2], [0.92, 7.07, 0.53], [7.36, 2.65, 1.73], [8.5, 3.67, 6.13], [4.24, 7.59, 1.08], [7.4, 5.43, 0.83], [4.34, 0.09, 0.95], [9.51, 8.91, 6.27], [1.3, 3.2, 6.89], [2.97, 7.8, 9.33], [0.19, 2.21, 1.63], [4.28, 1.16, 4.99], [1.57, 7.48, 5.47], [10.09, 3.13, 3.85], [5.46, 5.17, 7.27], [4.64, 4.94, 2.27], [6.61, 7.95, 6.33], [8.05, 8.25, 0.88], [5.11, 10.18, 7.67], [7.77, 0.8, 7.16], [7.89, 9.25, 4.11], [8.19, 8.94, 8.55], [5.83, 7.93, 9.25], [5.42, 3.44, 0.4], [4.32, 5.36, 9.89], [2.51, 3.38, 0.99], [1.74, 9.92, 8.72]], "Si": [[1.69, 2.01, 1.05], [0.53, 0.24, 9.4], [5.43, 2.28, 5.3], [2.09, 4.26, 7.86], [8.3, 4.93, 10.05]]}}, "density": {"method": "The volume that VASP's r²SCAN+rVV10 gave after the learned potential's quench.", "known_error": "It was 4% from the measured density (root mean square) in 45 oxide glasses and dense films.", "g_per_cm3": 5.14}, "thermal_conductivity": {"method": "Calculated by the harmonic theory of Allen and Feldman, in r²SCAN+rVV10 without spin, by our plane-wave PAW DFT code. That relaxed the cell's atoms again at its volume, to 0.003 eV/Å, and found its force constants by perturbation theory, at 500 eV and Γ. They were interpolated to 4×4×4 wavevectors, with the long-ranged forces of the Born charges. A mode's diffusivity sums its couplings to the others by the heat flux, and we gave that sum's delta function a Gaussian's standard deviation of 1.4 meV, which is four spacings of the lower half of the modes. The modes have Bose–Einstein statistics, and the structure is frozen at every temperature. Anharmonicity, the long free paths of sound waves, any electrons' heat and a film's interfaces are left out.", "known_error": "It usually reads low, and it failed its check on films. For about 55 bulk oxide glasses at room temperature, it gave a median 0.8 of the measured value, and 0.65 to 1.1 for eight in ten. About a quarter of those were measured as diffusivities, which we multiplied by our own heat capacities. For 19 oxide and nitride films the median was 0.8 too, but that range was 0.5 to 1.6, and it predicted the changes between one laboratory's films no better than assuming none. In–Zn and In–Ga–Zn oxides read 0.45 to 0.75, and no oxide of Hf or Zr could be checked. Other temperatures are nearly unchecked, and the cold values can be much lower still, as Si₃N₄'s was at 100 K.", "at_300_k_w_per_m_k": 0.856, "along_x_y_and_z_at_300_k_w_per_m_k": [0.865, 0.8, 0.904], "by_temperature_w_per_m_k": {"100 K": 0.38, "150 K": 0.555, "200 K": 0.687, "250 K": 0.784, "300 K": 0.856, "400 K": 0.95, "500 K": 1.0, "600 K": 1.04}}, "dielectric_response": {"method": "Perturbation theory in r²SCAN+rVV10 by our DFT code, on a shifted 2×2×2 mesh, with the ions' part from the harmonic modes at Γ. One soft mode can dominate that part in a cell.", "known_error": "These weren't themselves checked against measurements. In 356 oxide cells both constants were a median 2% above those of a method in VASP, whose static constant erred by about 25% against measured oxides. That one was 1.6 to 1.8 times too high for five of nine films with much La or Zr, and only 0.4 to 0.6 of the four highest measured constants, those of Nb₂O₅, SrTa₂O₆, LaLuO₃ and a bismuth borate.", "electronic_dielectric_constant": 3.25, "static_dielectric_constant": 10.6, "mean_born_charges_e": {"Al": 2.82, "Hf": 4.61, "La": 4.09, "O": -2.03, "Si": 3.25}}, "run_times": ["r²SCAN+rVV10 relaxation, perturbation theory with a field and Allen–Feldman sums in our DFT code (97 atoms): 483 s on 16 vCPUs (AMD EPYC)."]}